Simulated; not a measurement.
{"formula": "Zr2InGa2", "space_group": "P4/mbm", "property": "plasma frequency and Fermi velocity", "method": {"name": "r²SCAN", "program": "The DFT code and BoltzTraP2 26.3.1", "known_error": "In our tests on 28 metals, its plasma frequencies missed the measured ones by 13% in the median and were mostly too high, most of all in the magnets Fe and FeSn, at 1.7 and 2.6 times the measured."}, "notes": ["BoltzTraP2 interpolated the bands from 704 irreducible k-points. The sums over the Fermi surface are at 300 K, without spin–orbit coupling. The plasma frequency is Drude's, unscreened. All electrons are taken to have one mean free path λ, which isn't calculated. Correlations that make electrons heavier are left out."], "values": {"plasma_frequency_eV": 2.71, "rms_fermi_velocity_1e5_m_per_s": 4.14, "resistivity_times_mean_free_path_1e-16_ohm_m2": 28.2, "lowest_plasma_frequency_eV": 2.23, "highest_plasma_frequency_eV": 3.47, "resistivity_times_mean_free_path_along_best_axis_1e-16_ohm_m2": 16.4, "resistivity_times_mean_free_path_along_worst_axis_1e-16_ohm_m2": 44.2}, "structure": {"cell": {"a": 6.957, "c": 3.998}, "sites": [["Zr", "4g", 0.177, 0.677, 0], ["In", "2b", 0, 0, 0.5], ["Ga", "4h", 0.3766, 0.8766, 0.5]], "relaxed_in": "r²SCAN", "starting_structure": "a calculated one from the Alexandria database"}, "ground_state": {"method": "r²SCAN", "program": "dft", "energy_above_hull_meV_per_atom": 30, "magnetic_order": "none"}, "notes_on_the_results": {"notes": ["The plasma frequency is 2.23 eV in the ab plane and 3.47 along c, with a root mean square of 2.71. On their own k-mesh, these sums have 0.32 states per eV and atom at the Fermi level.", "The resistivity times λ is 44.2 × 10⁻¹⁶ Ω m² in the ab plane and 16.4 along c, with a harmonic mean of 28.2."]}, "run_times": {"this_property": ["r²SCAN single point with band energies (10 atoms, 216 k-points, bands at 54 k-points): 13 s on 4 vCPUs (AMD EPYC).", "r²SCAN single point with band energies, 6 runs (10 atoms, 216 k-points): from 9 s (bands at 120 k-points) to 19 s (bands at 320 k-points) on 16 vCPUs (AMD EPYC), summing to 93 s.", "BoltzTraP2, band interpolation and Boltzmann transport, 4 runs (10 atoms, 5 bands): from 3 s (54 irreducible k-points) to 5 s (704 irreducible k-points) on 4 vCPUs (AMD EPYC), summing to 14 s.", "Together these used 27 vCPU-minutes."]}}